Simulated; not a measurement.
{"formula": "AuF3", "space_group": "P6_122", "property": "refractive index and optical absorption", "method": {"name": "r²SCAN+rVV10 by independent particles, moved to HSE06's gap, without excitons, local fields, phonons or spin–orbit coupling", "program": "dft", "known_error": "In our tests on 54 crystals with direct gaps over 1.2 eV, it missed the refractive index measured below the gap by 3% on average, while Abbe numbers were about a quarter too high, and absorption near the edge was often only half the measured."}, "notes": ["Local fields would lower the index and the absorption most for light polarised perpendicular to its chains. If p, d or f levels of Au form a band edge, spin–orbit coupling mixes them, which can brighten a weak or forbidden transition, though not one that parity forbids.", "If this gap lies between the filled and the empty d levels of Au, excitations within that shell can absorb light far below it.", "The onsets share the error of HSE06's gap. In our one test on a compound with trivalent Cu, Ag or Au, the mixed-valent AgO, HSE06's gap was a few tenths of an eV narrower than the measured one, though it often overstates other metals' gaps between d levels.", "The remaining notes are on the crystal's structure and ground state.", "In our tests on compounds of Rh, Ir, Pd, Pt or Au with oxygen or a halogen, the gap in r²SCAN+rVV10 was typically 30 to 50% narrower than HSE06's, which may itself be too wide.", "With spin–orbit coupling a gap in r²SCAN+rVV10 is usually too narrow, so it needn't be nearer the real one than the gap without."], "caution": "Some of these results are doubtful; see the notes after them.", "values": {"refractive_index_at_long_wavelengths": 1.85, "electronic_permittivity": 3.43, "refractive_index_at_589_nm": 1.92, "refractive_index_at_589_nm_by_polarisation": {"across c": 1.83, "along c": 2.09}, "birefringence_at_long_wavelengths": 0.223, "birefringence_at_589_nm": 0.263, "abbe_number": 15, "onset_of_direct_absorption_at_1_per_μm_eV": 3.62, "onset_above_band_gap_eV": 0.08, "onset_of_direct_absorption_at_10_per_μm_eV": 3.66, "direct_absorption_at_589_nm_per_μm": 0, "efficiency_of_an_ideal_solar_cell_0.5_μm_thick_by_direct_absorption_percent": 0.8}, "structure": {"cell": {"a": 4.981, "c": 16.574}, "sites": [["Au", "6b", 0.235, 0.47, 0.25], ["F", "6a", 0.1426, 0, 0], ["F", "12c", 0.2214, 0.5414, 0.6623]], "relaxed_in": "r²SCAN+rVV10", "starting_structure": "a calculated one from the Materials Project"}, "ground_state": {"method": "r²SCAN+rVV10", "program": "dft", "energy_above_hull_meV_per_atom": 0, "magnetic_order": "none"}, "notes_on_the_results": {"notes": ["Every transition is moved up by 1.53 eV, which makes the least direct gap 3.62 eV, as in HSE06. The band gap in HSE06 is 3.54 eV, and without phonons nothing is absorbed between the two.", "The transition across r²SCAN+rVV10's least direct gap, at M, is weak: its Kane energy 2|p|²/m is 0.29 eV, as a mean over polarisations (0.00 across c and 0.87 along c). No transition at that point up to 3.0 eV higher has a mean Kane energy of 1 eV. But absorption is strong just above that gap, so the transition across the least direct gap doesn't describe the edge.", "The polarisations' onsets lie close together: their spread, from where one reaches 1 per μm to where all do, is 0.03 eV.", "Up to 11 eV, the mean ε₂, smoothed, has 5 peaks, of which the lowest in energy and the most prominent are 3.0 at 4.5 eV, 3.4 at 5.1 eV, 7.2 at 7.9 eV and 1.7 at 9.1 eV.", "Spin–orbit coupling, which is left out, narrows the least direct gap by 0.13 eV, and may move the onsets by as much.", "In hindsight, the test on AgO probably shows no error of HSE06's."]}, "run_times": {"this_property": ["HSE06 single point with band energies (24 atoms, 50 k-points, bands at 5 k-points): 87 s on 16 vCPUs (AMD EPYC).", "r²SCAN+rVV10 single point with independent-particle optics, 2 runs (24 atoms, 72 k-points): 33 s (1 k-point for the optics, 35 empty bands) and 9.9 min (75 empty bands) on 4 vCPUs (AMD EPYC).", "Together these used 65 vCPU-minutes."]}}